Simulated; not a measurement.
{"formula": "LaZnAsO", "space_group": "P4/nmm", "property": "point defect", "of": {"defect": "F on O's site"}, "method": {"name": "HSE06 supercell at one k-point, with the atoms held where r²SCAN left them after a search in PBEsol, and corrected for its size", "program": "VASP 6.6.1, with our DFT code for the band gap and the permittivities, and pydefect 0.10.1 for the correction", "known_error": "Twenty donors' levels were 0.13 eV from measured ones on average, but the eight deeper than 0.1 eV were 0.3 off and the worst 1.2."}, "notes": ["Charges from +1 to −1 were calculated, in a supercell of 64 atoms whose images lie 11.6 Å apart. There, at one mean-value k-point, away from Γ, VASP relaxed eight defect structures with PBEsol, and then, with r²SCAN, the best at each charge that the defect held. A relaxation stops, often at its first step in the second functional, once it is predicted to gain under 4 meV more in the first or 8 meV in the second, and that gain is counted. One that runs out of steps may have up to 50 meV left. The size correction (after Kumagai and Oba) uses a static permittivity of 20 to 26 by axis.", "Only the nearest neighbours are listed, so longer bonds may be left out.", "A shallow level's depth isn't the hybrid's own, since the model takes its mass and permittivity from the study in r²SCAN."], "caution": "Some of these results are doubtful; see the notes after them.", "values": {"host_band_gap_eV": 1.31, "stable_charges": [1, 0], "transition_levels": [{"charges": "+1/0", "above_valence_band_eV": 1.31, "below_conduction_band_eV": 0.0, "kind": "shallow donor"}]}, "structure": {"origin_choice": 2, "cell": {"a": 4.09, "c": 9.109}, "sites": [["La", "2c", 0.25, 0.25, 0.3662], ["Zn", "2a", 0.75, 0.25, 0], ["As", "2c", 0.25, 0.25, 0.8314], ["O", "2b", 0.75, 0.25, 0.5]], "relaxed_in": "r²SCAN", "starting_structure": "a calculated one from the Materials Project"}, "ground_state": {"method": "r²SCAN", "program": "our DFT code", "energy_above_hull_meV_per_atom": 0, "magnetic_order": "none"}, "notes_on_the_results": {"notes": ["VASP then ran HSE06 on two of the defect's structures and on the perfect cell, with the atoms held. Those are the states that were stable in r²SCAN or might become so, and the hybrid hasn't tested any other charge. The valence-band top is the perfect cell's highest level, moved by r²SCAN's step from its k-point to the true top, and the gap of 1.3 eV is HSE06's by our DFT code.", "As the Fermi level rises through the gap, the defect's charge goes from +1 to 0. (+1/0) is shallow: no deeper state of its electron was found, and a hydrogen-like model with a calculated band mass of 0.25 free-electron masses binds it by under 0.01 eV. No negative state was found to be stable in the gap.", "Counting from the valence-band top, the study from r²SCAN's energies, in the same gap, has (+1/0) shallow, under 0.01 eV from the conduction-band bottom by a hydrogen-like model.", "At a charge of +1, it has 4 La at 2.51 Å and 4 O at 2.84 Å, where O had 4 La at 2.38 Å and 4 O at 2.89 Å.", "In HSE06 some of the charge is in a band at a charge of 0, so that state is left out.", "At a charge of −1 the extra electrons spread widely from each of the search's usual starting structures that settled in PBEsol, whose conduction band lies too low. So three distorted starting structures were relaxed again at a k-point where that band lies 0.68 eV higher. None gave a settled structure with those electrons localised in the gap. A DX centre isn't ruled out.", "These further numbers aren't settled. A state at a charge of 0 isn't counted, since some of the charge is in a band. If it is counted, then by HSE06's own states, at +1 and 0, (+1/0) lies 0.28 eV inside the conduction band. The energy of so spread an electron depends on the cell. At its one k-point, the perfect crystal's lowest empty level lies 0.50 eV above the conduction-band bottom, and the electron gains up to 0.11 eV by exchange with itself.", "The remaining notes are on the crystal's structure and ground state.", "At its size, the gap in r²SCAN is typically 20 to 40% too narrow, by our tests, and can be under half the real one."]}, "run_times": {"this_property": ["Our DFT code, r²SCAN single point (8 atoms, 64 k-points): 7 s on 4 vCPUs (AMD EPYC).", "Our DFT code, HSE06 single point with band energies (8 atoms, 147 k-points, bands at 3 k-points): 74 s on 16 vCPUs (AMD EPYC).", "Our DFT code, r²SCAN single point with band energies (8 atoms, 128 k-points, bands at 4 k-points): 8 s on 4 vCPUs (AMD EPYC).", "Our DFT code, r²SCAN DFPT Γ-point phonons, permittivity and Born charges with their ground state (8 atoms, 144 k-points, 1,152-point k-mesh for the density and further k-points of its own for the field's response): 57 s on 16 vCPUs (AMD EPYC).", "pydefect, finite-size charge corrections, 8 runs: 1 to 3 s each on 4 vCPUs (AMD EPYC), summing to 16 s.", "Its runs, timed or not, include those on the perfect crystal, and the semilocal search for the defect's structures."]}}